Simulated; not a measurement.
{"material": "amorphous SiO₂/largely crystalline HfO₂ with an oxide layer of 75% Ce and 25% Eu", "family": "dipole layers between amorphous silica and largely crystalline hafnia", "design": {"dopant": "Eu", "codopant": "Ce", "share": 75}, "added_cations_1e14_per_cm2": {"Ce": 5.44, "Eu": 1.81}, "method": "Learned potentials made this structure. NEP89 quenched the two films, and PET-MAD relaxed them, and then, with every mass set to 25 u, melted the middle of the stack at 5000 K, held it at 3200 K for 4.5 ps, cooled it to 1400 K in 9 ps and then to 100 K, and relaxed it. r²SCAN in VASP at 420 eV (PAW, Γ point, dipole correction) then relaxed it for up to 12 steps, towards 0.12 eV/Å. Atoms tagged 0 stayed where the potentials put them, and those tagged 2 moved as one body. A threshold shift is the vacuum step of a blank, which is the same stack with a layer of HfO₂, less this stack's. The learned potential is poor for open 4f shells, so it melted Y in place of Eu, and only the DFT relaxation tells the two apart. There Eu is trivalent, with its 4f electrons held in the core, so their levels are left out of the gap. Our DFT code has no PAW file of Eu, Gd or Yb with 4f in the core, so VASP calculated these cells. The undoped ones are our DFT code's.", "check_against_measurements": "This method missed its check: for six elements, differences between mean shifts were 0.32 V off, where 0.25 was allowed and predicting no change gives 0.44. That supports a large change's direction, and not its size. The other quantities are unchecked. No measured shift was compared for Ce. No measured shift was compared for Eu.", "limits": "There is no silicon channel, gate metal or fixed charge, and the layer was put at the interface by hand. The potentials have no explicit long-range electrostatics. PET-MAD's energies favour large dipoles more than r²SCAN's do, so it probably exaggerates differences between layers. The slab's free faces can set its gap. The melt's height is fixed by an assumed volume for each oxide, which the added thickness mostly repeats.", "note": "This is one small glass. Its step scatters from glass to glass by 0.6 to 1.2 V, depending on the layer, so only the mean of many is a prediction. A state's shares are of its weight inside VASP's PAW spheres, and another division would give other shares.", "zero_of_the_shifts": "The blank only adds HfO₂ to HfO₂, which should shift nothing, yet its vacuum step lies 0.26 ± 0.05 V from that of the stack with no layer, for an unknown cause. So the zero of these shifts is unsure by about that much, and those from the blank were mostly more negative than the measured ones.", "threshold_shift_of_all_cells_V": {"mean": -0.483, "standard_error": 0.062, "cells": 123, "mean_from_the_stack_with_no_layer": -0.203}, "r2SCAN": {"vacuum_step_hafnia_less_silica_eV": -0.811, "slab_gap_eV": 1.589, "highest_filled_state_shares": {"Si": 0.0, "O": 0.93, "Hf": 0.02, "Ce": 0.03, "Eu": 0.01}, "lowest_empty_state_shares": {"Si": 0.0, "O": 0.01, "Hf": 0.0, "Ce": 0.99, "Eu": 0.0}, "threshold_shift_V": -1.211, "largest_force_left_eV_per_angstrom": 0.219, "dopants": {"Ce": {"effective_coordination_number": 4.79, "oxygen_bond_angstrom": 2.207, "share_of_its_oxygens_on_Si": 0.44, "share_of_its_oxygens_on_Hf": 0.44}, "Eu": {"effective_coordination_number": 5.71, "oxygen_bond_angstrom": 2.308, "share_of_its_oxygens_on_Si": 0.55, "share_of_its_oxygens_on_Hf": 0.27}}, "Si_O_Si_bridges": 39, "oxygens_on_one_Si": 18, "O_O_bonds": 0}, "structure_from_the_learned_potentials": {"cell_angstrom": [10.5, 10.5, 30.0], "elements": "Si O Si O Si O Si Si O O O Si O Si O O O Si O O O O Si O Si O O O O Si O O O O O O Si Si Si Si Si O O O O O Si O O O O O O O O O Si O O O Si Si O O O Si O Si O O Si Si O O Hf Hf O O Hf O Hf O O O O Hf Hf O Hf O Hf O O Hf O O O O O Hf O Hf O O O O Hf O O O O Hf O O Hf O O Hf Hf O O Hf O Hf Hf O Hf O O O Hf O O O Hf O O O O O O Hf Hf O O Ce O Ce O Eu O O Ce Ce O O Ce O O O O Eu O Ce O O O", "tags": "01010000111111011111110110011001001011101000011110000010000101001101001012122112212112211222111221112121111122121111221112221212122122122212122211111111111111111111111", "positions_angstrom": [[3.743, 9.258, 7.515], [3.486, 1.05, 10.586], [0.996, 9.025, 6.673], [5.97, 4.6, 13.214], [5.669, 6.847, 7.681], [3.729, 0.395, 7.728], [1.188, 6.043, 6.354], [9.689, 3.949, 6.122], [7.19, 2.059, 12.952], [3.099, 7.106, 13.254], [1.025, 3.744, 12.363], [7.845, 9.369, 11.13], [1.7, 7.193, 10.442], [1.147, 3.289, 10.822], [6.398, 7.084, 9.106], [1.021, 5.081, 17.342], [5.165, 2.824, 11.379], [5.911, 5.789, 12.11], [0.231, 4.385, 10.058], [6.237, 9.605, 11.07], [5.88, 7.25, 12.807], [2.717, 3.576, 10.318], [3.985, 4.706, 6.475], [6.208, 9.544, 14.541], [2.027, 0.674, 11.245], [5.349, 4.508, 5.55], [6.988, 3.467, 7.383], [8.299, 10.29, 12.423], [9.728, 1.845, 13.544], [10.188, 5.199, 8.788], [9.614, 4.097, 7.75], [8.879, 1.86, 10.892], [8.946, 6.193, 9.073], [3.477, 3.138, 6.714], [3.494, 3.96, 12.948], [4.702, 2.614, 8.795], [4.995, 3.336, 12.947], [9.864, 7.142, 15.701], [4.025, 2.564, 10.266], [4.295, 1.884, 7.411], [8.723, 1.002, 9.52], [2.595, 9.152, 6.366], [4.532, 5.652, 7.726], [8.241, 4.316, 5.417], [0.747, 9.041, 8.284], [4.736, 2.114, 13.982], [1.696, 5.615, 15.969], [8.189, 7.8, 11.03], [0.225, 7.82, 16.953], [8.18, 1.117, 6.379], [0.695, 7.567, 6.007], [9.844, 1.242, 8.388], [0.072, 10.287, 6.185], [0.232, 5.026, 5.536], [1.656, 9.696, 10.734], [2.716, 5.594, 5.95], [6.854, 4.629, 6.232], [5.634, 1.477, 6.598], [7.288, 1.22, 8.79], [3.034, 9.422, 15.675], [9.772, 1.103, 6.737], [9.459, 1.983, 15.182], [5.046, 8.304, 7.178], [3.22, 8.6, 8.908], [7.135, 5.498, 11.046], [7.703, 6.621, 10.034], [6.85, 6.189, 6.742], [1.671, 8.544, 9.576], [0.929, 5.877, 7.965], [10.278, 2.436, 5.938], [8.568, 1.463, 12.461], [7.044, 1.832, 7.294], [9.43, 8.358, 20.843], [2.984, 3.045, 22.57], [8.147, 3.11, 20.443], [1.735, 6.537, 24.156], [5.838, 4.791, 24.58], [2.08, 0.918, 12.825], [3.818, 10.126, 20.208], [0.589, 4.788, 24.583], [1.736, 3.039, 24.156], [8.652, 3.31, 15.62], [8.233, 3.038, 22.571], [6.303, 0.608, 16.908], [1.072, 2.753, 19.138], [9.647, 8.287, 23.052], [6.985, 3.04, 24.157], [8.561, 9.38, 18.448], [2.881, 2.995, 20.322], [0.591, 8.288, 24.577], [4.398, 8.291, 23.052], [5.512, 10.041, 22.767], [6.942, 4.796, 20.8], [5.582, 4.621, 19.272], [3.932, 3.467, 18.739], [0.59, 1.29, 24.579], [8.232, 6.542, 22.57], [9.586, 6.466, 19.008], [6.829, 8.01, 20.347], [5.559, 7.919, 18.665], [3.032, 4.793, 24.529], [7.951, 4.528, 16.982], [0.261, 6.536, 22.767], [4.16, 1.449, 21.037], [1.76, 4.853, 20.405], [4.111, 9.45, 12.789], [10.291, 8.369, 18.943], [2.966, 1.036, 18.999], [0.263, 3.04, 22.766], [2.982, 10.039, 22.569], [8.744, 0.649, 15.679], [9.648, 4.787, 23.053], [4.204, 4.688, 20.943], [4.084, 8.221, 20.959], [2.274, 8.538, 17.149], [6.076, 3.96, 17.276], [8.282, 1.293, 24.528], [1.734, 10.038, 24.154], [0.235, 4.715, 19.109], [9.049, 1.318, 20.831], [0.54, 6.27, 14.955], [9.648, 1.29, 23.053], [5.84, 1.289, 24.582], [6.984, 6.54, 24.155], [8.095, 6.437, 20.404], [3.032, 8.29, 24.527], [2.987, 6.509, 20.445], [3.032, 1.291, 24.522], [6.488, 2.582, 19.517], [8.279, 4.791, 24.525], [4.398, 4.791, 23.053], [2.824, 6.758, 16.283], [8.283, 8.29, 24.529], [8.232, 10.041, 22.571], [1.451, 1.414, 17.647], [5.512, 3.04, 22.768], [2.983, 6.54, 22.57], [5.841, 8.292, 24.579], [9.508, 4.716, 20.919], [0.259, 10.038, 22.767], [5.904, 8.055, 16.752], [4.4, 1.29, 23.051], [6.986, 10.04, 24.158], [5.511, 6.542, 22.765], [8.933, 3.744, 18.57], [7.652, 9.42, 16.058], [9.154, 8.316, 14.899], [2.241, 5.665, 12.266], [4.512, 5.901, 11.227], [4.511, 8.134, 14.773], [0.961, 10.0, 18.06], [2.269, 4.4, 15.104], [7.733, 10.058, 20.328], [5.04, 1.831, 17.62], [8.723, 9.938, 9.895], [1.61, 7.575, 19.456], [2.319, 2.423, 14.343], [2.996, 1.802, 16.444], [0.452, 2.007, 15.884], [4.353, 6.319, 18.965], [6.926, 6.099, 18.624], [5.814, 0.392, 12.987], [8.68, 6.203, 16.278], [4.367, 8.195, 11.319], [0.959, 1.712, 10.573], [5.657, 10.111, 19.491], [3.733, 8.926, 18.45]]}, "structure_after_r2SCAN": {"cell_angstrom": [10.5, 10.5, 30.0], "elements": "Si O Si O Si O Si Si O O O Si O Si O O O Si O O O O Si O Si O O O O Si O O O O O O Si Si Si Si Si O O O O O Si O O O O O O O O O Si O O O Si Si O O O Si O Si O O Si Si O O Hf Hf O O Hf O Hf O O O O Hf Hf O Hf O Hf O O Hf O O O O O Hf O Hf O O O O Hf O O O O Hf O O Hf O O Hf Hf O O Hf O Hf Hf O Hf O O O Hf O O O Hf O O O O O O Hf Hf O O Ce O Ce O Eu O O Ce Ce O O Ce O O O O Eu O Ce O O O", "tags": "01010000111111011111110110011001001011101000011110000010000101001101001012122112212112211222111221112121111122121111221112221212122122122212122211111111111111111111111", "positions_angstrom": [[3.743, 9.258, 7.515], [3.491, 1.096, 10.625], [0.996, 9.025, 6.673], [5.963, 4.67, 13.259], [5.669, 6.847, 7.681], [3.729, 0.395, 7.728], [1.188, 6.043, 6.354], [9.689, 3.949, 6.122], [7.002, 2.212, 12.862], [3.054, 7.13, 13.182], [1.01, 3.678, 12.344], [7.744, 9.39, 11.06], [1.718, 7.211, 10.45], [1.137, 3.291, 10.782], [6.398, 7.084, 9.106], [0.664, 5.22, 17.094], [5.112, 2.908, 11.37], [5.927, 5.832, 12.126], [0.204, 4.403, 10.076], [6.141, 9.534, 10.852], [5.854, 7.317, 12.76], [2.685, 3.605, 10.266], [3.985, 4.706, 6.475], [5.922, 9.836, 14.417], [2.002, 0.69, 11.229], [5.349, 4.508, 5.55], [6.988, 3.467, 7.383], [8.034, 10.42, 12.332], [9.524, 1.946, 13.473], [10.188, 5.199, 8.788], [9.614, 4.097, 7.75], [8.817, 1.934, 10.853], [8.946, 6.193, 9.073], [3.477, 3.138, 6.714], [3.493, 4.041, 12.945], [4.702, 2.614, 8.795], [5.011, 3.392, 12.962], [9.509, 7.315, 15.448], [3.996, 2.62, 10.25], [4.295, 1.884, 7.411], [8.723, 1.02, 9.516], [2.595, 9.152, 6.366], [4.532, 5.652, 7.726], [8.241, 4.316, 5.417], [0.747, 9.041, 8.284], [4.631, 2.179, 13.977], [1.365, 5.812, 15.763], [8.175, 7.834, 11.015], [-0.172, 8.014, 16.723], [8.18, 1.117, 6.379], [0.695, 7.567, 6.007], [9.844, 1.242, 8.388], [0.072, 10.287, 6.185], [0.232, 5.026, 5.536], [1.616, 9.736, 10.685], [2.716, 5.594, 5.95], [6.854, 4.629, 6.232], [5.634, 1.477, 6.598], [7.288, 1.22, 8.79], [2.65, 9.668, 15.541], [9.772, 1.103, 6.737], [9.302, 2.153, 15.096], [5.046, 8.304, 7.178], [3.22, 8.6, 8.908], [7.162, 5.517, 11.074], [7.706, 6.632, 10.038], [6.85, 6.189, 6.742], [1.66, 8.553, 9.579], [0.929, 5.877, 7.965], [10.278, 2.436, 5.938], [8.375, 1.582, 12.396], [7.044, 1.832, 7.294], [9.066, 8.521, 20.61], [2.575, 3.219, 22.32], [7.785, 3.3, 20.22], [1.326, 6.711, 23.907], [5.429, 4.966, 24.331], [2.005, 0.969, 12.799], [3.437, 10.298, 20.022], [0.18, 4.962, 24.333], [1.327, 3.214, 23.907], [8.405, 3.443, 15.477], [7.824, 3.213, 22.321], [6.244, 0.858, 16.811], [0.691, 2.926, 18.898], [9.238, 8.461, 22.803], [6.576, 3.214, 23.907], [8.196, 9.488, 18.247], [2.513, 3.158, 20.093], [0.182, 8.462, 24.327], [3.989, 8.466, 22.802], [5.104, 10.215, 22.517], [6.571, 4.972, 20.543], [5.206, 4.814, 19.033], [3.604, 3.596, 18.539], [0.182, 1.464, 24.33], [7.823, 6.717, 22.32], [9.23, 6.623, 18.774], [6.46, 8.184, 20.146], [5.182, 8.118, 18.505], [2.623, 4.967, 24.279], [7.609, 4.684, 16.752], [-0.148, 6.71, 22.517], [3.813, 1.626, 20.801], [1.4, 5.023, 20.12], [3.916, 9.439, 12.571], [9.929, 8.509, 18.729], [2.54, 1.201, 18.876], [-0.146, 3.214, 22.516], [2.573, 10.213, 22.319], [8.76, 0.799, 15.742], [9.239, 4.962, 22.804], [3.822, 4.866, 20.703], [3.711, 8.383, 20.713], [1.885, 8.732, 16.979], [5.755, 4.093, 17.09], [7.874, 1.467, 24.278], [1.325, 10.212, 23.904], [-0.131, 4.879, 18.863], [8.671, 1.5, 20.596], [0.226, 6.468, 14.727], [9.239, 1.464, 22.803], [5.431, 1.464, 24.332], [6.575, 6.715, 23.906], [7.72, 6.603, 20.154], [2.624, 8.464, 24.277], [2.617, 6.663, 20.21], [2.623, 1.466, 24.272], [6.133, 2.73, 19.34], [7.87, 4.965, 24.275], [3.989, 4.965, 22.804], [2.451, 6.97, 16.147], [7.874, 8.464, 24.279], [7.823, 10.215, 22.321], [1.133, 1.564, 17.483], [5.103, 3.214, 22.518], [2.574, 6.714, 22.32], [5.432, 8.467, 24.33], [9.137, 4.895, 20.678], [-0.15, 10.213, 22.517], [5.607, 8.315, 16.63], [3.991, 1.464, 22.801], [6.577, 10.214, 23.908], [5.102, 6.716, 22.516], [8.556, 3.929, 18.351], [7.426, 9.654, 15.896], [8.802, 8.474, 14.621], [2.076, 5.649, 12.441], [4.539, 5.871, 11.212], [4.247, 8.38, 14.704], [0.584, 10.17, 17.889], [2.005, 4.697, 14.8], [7.376, 10.233, 20.098], [4.816, 1.924, 17.533], [8.732, 9.962, 9.906], [1.265, 7.736, 19.184], [2.27, 2.527, 14.288], [2.766, 1.97, 16.358], [0.321, 2.313, 15.713], [3.994, 6.499, 18.749], [6.564, 6.285, 18.397], [5.554, 0.484, 12.651], [8.347, 6.338, 16.012], [4.3, 8.056, 11.209], [0.95, 1.722, 10.504], [5.279, 10.303, 19.28], [3.367, 9.138, 18.246]]}, "run_times": ["melt and quench of 2 cells with the learned potential PET-MAD, 64 runs (167 atoms): 2,068 to 5,262 s each on 4 vCPUs (AMD EPYC, Intel Xeon).", "r²SCAN relaxation in VASP, 128 runs (167 atoms): 1,281 to 13,931 s each on 16 vCPUs (AMD EPYC, Intel Xeon).", "HSE06 single point in VASP, 4 runs (167 atoms): 1,666 to 3,541 s each on 16 vCPUs (AMD EPYC, Intel Xeon)."]}